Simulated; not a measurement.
{"material": "amorphous SiO₂/largely crystalline HfO₂ with an oxide layer of 75% Tm and 25% C", "family": "dipole layers between amorphous silica and largely crystalline hafnia", "design": {"dopant": "Tm", "codopant": "C", "share": 25}, "added_cations_1e14_per_cm2": {"C": 1.81, "Tm": 5.44}, "method": "Learned potentials made this structure. NEP89 quenched the two films, and PET-MAD relaxed them, and then, with every mass set to 25 u, melted the middle of the stack at 5000 K, held it at 3200 K for 4.5 ps, cooled it to 1400 K in 9 ps and then to 100 K, and relaxed it. r²SCAN in our DFT code at 500 eV (PAW, Γ point, dipole correction) then relaxed it for up to 12 steps, towards 0.12 eV/Å. Atoms tagged 0 stayed where the potentials put them, and those tagged 2 moved as one body. The undoped stacks' and crystalline oxides' values were calculated beforehand in our DFT code, with the same PAW files. A threshold shift is the vacuum step of a blank, which is the same stack with a layer of HfO₂, less this stack's. The learned potential is poor for open 4f shells, so it melted Lu in place of Tm, and only the DFT relaxation tells the two apart. There Tm is trivalent, with its 4f electrons held in the core, so their levels are left out of the gap. In trials with C alone, no chain of bonds joined the silica to the hafnia in 12 of 16 cells. The shift of such a cell is that of two separate faces with the oxide between them, and not of a bonded gate stack. About half of the carbon was free CO₂.", "check_against_measurements": "This method missed its check: for six elements, differences between mean shifts were 0.32 V off, where 0.25 was allowed and predicting no change gives 0.44. That supports a large change's direction, and not its size. The other quantities are unchecked. No measured shift was compared for C. No measured shift was compared for Tm.", "limits": "There is no silicon channel, gate metal or fixed charge, and the layer was put at the interface by hand. The potentials have no explicit long-range electrostatics. PET-MAD's energies favour large dipoles more than r²SCAN's do, so it probably exaggerates differences between layers. The slab's free faces can set its gap. The melt's height is fixed by an assumed volume for each oxide, which the added thickness mostly repeats.", "note": "This is one small glass. Its step scatters from glass to glass by 0.6 to 1.2 V, depending on the layer, so only the mean of many is a prediction. A state's shares are as our DFT code divides it among the atoms, and another division would give other shares.", "caution": "Some of these results are doubtful; see the notes after them.", "zero_of_the_shifts": "The blank only adds HfO₂ to HfO₂, which should shift nothing, yet its vacuum step lies 0.26 ± 0.05 V from that of the stack with no layer, for an unknown cause. So the zero of these shifts is unsure by about that much, and those from the blank were mostly more negative than the measured ones.", "threshold_shift_of_all_cells_V": {"mean": -0.318, "standard_error": 0.092, "cells": 124, "mean_from_the_stack_with_no_layer": -0.047}, "r2SCAN": {"vacuum_step_hafnia_less_silica_eV": -0.768, "slab_gap_eV": 4.161, "highest_filled_state_shares": {"O": 0.96, "Si": 0.0, "Hf": 0.04, "Tm": 0.0, "C": 0.0}, "lowest_empty_state_shares": {"O": 0.62, "Si": 0.06, "Hf": 0.16, "Tm": 0.15, "C": 0.01}, "threshold_shift_V": -0.654, "largest_force_left_eV_per_angstrom": 0.091, "dopants": {"C": {"effective_coordination_number": 2.94, "oxygen_bond_angstrom": 1.278, "share_of_its_oxygens_on_Si": 0.17, "share_of_its_oxygens_on_Hf": 0.33}, "Tm": {"effective_coordination_number": 5.35, "oxygen_bond_angstrom": 2.202, "share_of_its_oxygens_on_Si": 0.48, "share_of_its_oxygens_on_Hf": 0.56}}, "Si_O_Si_bridges": 40, "oxygens_on_one_Si": 16, "O_O_bonds": 0}, "structure_from_the_learned_potentials": {"cell_angstrom": [10.5, 10.5, 29.0], "elements": "O O Si O O O O O O Si Si O Si Si Si O O O Si O O O Si O O O Si Si O O Si O O O Si O Si O O Si O O O O O Si O Si O Si Si O O Si Si Si O O O O O Si O O O O Si Si O O O O Hf Hf O Hf O O Hf O Hf O O Hf Hf O Hf O Hf O O O O O O Hf O O O O O Hf O Hf O O Hf Hf O O Hf O O O O O O O O O Hf O O O O Hf O O Hf Hf Hf O O Hf O Hf Hf O O O O O Hf O O Tm Tm O Tm O O O Tm O O O C O O Tm O C O O Tm", "tags": "100001000111110101000100000111101001000111011101100111001001000100101010111212121111222121222211111122111121212122212122121122121111222222221122111111111111111111111", "positions_angstrom": [[5.174, 4.548, 9.979], [2.27, 1.735, 8.205], [4.449, 5.534, 6.007], [8.019, 7.15, 5.014], [8.524, 3.012, 6.239], [0.867, 4.302, 10.138], [5.318, 6.712, 5.266], [0.569, 9.319, 8.455], [6.514, 10.289, 7.505], [2.978, 0.792, 9.316], [10.469, 6.805, 12.402], [5.962, 8.476, 9.61], [2.333, 0.863, 12.233], [0.63, 9.446, 13.945], [6.81, 8.898, 8.322], [7.953, 2.229, 14.102], [5.598, 1.404, 5.642], [8.333, 9.056, 8.936], [6.651, 0.181, 5.907], [6.735, 7.722, 7.212], [9.37, 0.597, 7.658], [4.008, 4.555, 12.371], [8.494, 4.187, 7.352], [1.124, 5.967, 8.13], [9.398, 8.479, 6.705], [2.342, 7.92, 6.983], [1.857, 1.486, 6.617], [9.91, 3.617, 9.952], [4.453, 1.176, 9.85], [0.478, 6.76, 10.838], [6.618, 2.732, 14.936], [7.057, 4.287, 8.052], [1.835, 2.148, 13.099], [2.818, 5.676, 5.913], [5.484, 4.293, 8.397], [8.949, 6.32, 12.773], [4.62, 2.615, 6.14], [8.17, 0.663, 5.47], [8.886, 5.684, 6.935], [5.768, 8.329, 11.223], [9.628, 2.052, 12.346], [6.694, 4.363, 14.652], [1.88, 10.378, 6.385], [1.039, 6.004, 13.348], [10.202, 1.98, 10.184], [1.364, 5.8, 9.788], [4.791, 5.529, 7.602], [0.811, 5.158, 14.76], [4.751, 9.581, 11.528], [1.972, 9.331, 7.618], [1.638, 6.504, 6.664], [8.791, 4.157, 10.929], [1.781, 10.062, 12.973], [4.293, 5.473, 11.02], [9.27, 1.555, 6.335], [6.573, 7.714, 5.592], [9.984, 0.09, 14.294], [0.367, 1.914, 6.058], [4.869, 4.063, 5.407], [3.912, 1.301, 12.379], [4.868, 2.918, 7.741], [9.285, 6.987, 6.053], [3.149, 9.836, 8.61], [5.117, 6.829, 11.46], [9.59, 3.572, 8.38], [6.321, 9.27, 5.12], [5.014, 0.681, 11.297], [9.541, 9.507, 7.961], [2.037, 0.749, 10.656], [3.066, 2.214, 5.82], [2.92, 5.921, 10.246], [0.346, 6.641, 5.662], [5.372, 5.802, 15.749], [8.369, 4.995, 19.773], [0.951, 6.044, 16.066], [3.113, 0.706, 22.448], [7.378, 10.054, 14.563], [8.362, 9.798, 21.97], [1.184, 9.472, 19.831], [6.611, 7.393, 23.983], [3.583, 3.23, 13.781], [4.461, 7.985, 19.297], [6.619, 0.611, 20.301], [3.219, 3.575, 17.415], [10.112, 5.954, 22.46], [3.108, 4.58, 23.933], [8.366, 3.289, 23.556], [3.048, 5.777, 20.379], [4.864, 8.541, 23.554], [6.591, 5.791, 20.276], [1.364, 7.07, 22.167], [4.861, 1.825, 22.163], [4.863, 7.072, 22.165], [3.11, 9.83, 23.916], [9.555, 0.149, 11.237], [6.458, 1.903, 18.436], [8.764, 8.842, 16.435], [9.9, 8.619, 19.856], [7.024, 6.988, 15.454], [5.234, 2.219, 14.298], [10.111, 7.392, 23.982], [3.113, 5.953, 22.46], [3.249, 5.558, 17.895], [1.454, 5.71, 19.252], [2.898, 9.862, 17.146], [9.907, 4.313, 14.433], [6.612, 5.956, 22.457], [8.516, 0.293, 16.073], [10.116, 2.14, 23.976], [1.35, 3.755, 18.454], [8.363, 8.544, 23.554], [4.16, 4.086, 15.672], [8.368, 4.548, 21.977], [1.367, 1.824, 22.158], [1.358, 9.796, 21.969], [4.007, 7.056, 15.431], [6.615, 9.836, 23.926], [10.208, 5.623, 20.293], [4.868, 9.797, 21.97], [10.117, 4.582, 23.934], [8.416, 9.886, 19.842], [3.112, 2.136, 23.983], [8.25, 3.163, 19.044], [5.918, 6.162, 17.624], [4.858, 4.546, 21.977], [4.862, 3.289, 23.558], [8.306, 0.61, 18.151], [6.613, 4.583, 23.928], [4.9, 9.841, 19.758], [4.78, 6.108, 19.35], [7.643, 7.468, 17.43], [4.892, 3.267, 18.435], [8.361, 7.073, 22.165], [10.114, 0.705, 22.45], [6.612, 2.142, 23.979], [1.363, 8.54, 23.554], [6.612, 0.707, 22.451], [3.115, 7.39, 23.986], [10.112, 9.834, 23.925], [8.364, 1.824, 22.163], [3.075, 10.484, 20.235], [10.173, 0.651, 20.231], [1.365, 3.289, 23.556], [1.363, 4.545, 21.974], [1.221, 8.807, 15.234], [0.112, 2.287, 14.463], [7.926, 0.44, 12.746], [1.599, 7.699, 18.761], [2.324, 7.66, 16.546], [7.055, 8.594, 12.185], [5.235, 0.44, 18.162], [6.468, 1.214, 11.555], [10.191, 2.086, 18.502], [6.924, 2.062, 16.415], [1.813, 3.831, 14.874], [7.098, 8.647, 18.966], [9.821, 1.366, 11.245], [1.229, 0.37, 18.2], [2.611, 1.58, 16.939], [8.345, 4.267, 12.977], [8.708, 6.034, 18.122], [2.294, 0.409, 17.398], [9.974, 1.721, 16.4], [10.275, 8.349, 13.024], [8.054, 8.062, 14.028]]}, "structure_after_r2SCAN": {"cell_angstrom": [10.5, 10.5, 29.0], "elements": "O O Si O O O O O O Si Si O Si Si Si O O O Si O O O Si O O O Si Si O O Si O O O Si O Si O O Si O O O O O Si O Si O Si Si O O Si Si Si O O O O O Si O O O O Si Si O O O O Hf Hf O Hf O O Hf O Hf O O Hf Hf O Hf O Hf O O O O O O Hf O O O O O Hf O Hf O O Hf Hf O O Hf O O O O O O O O O Hf O O O O Hf O O Hf Hf Hf O O Hf O Hf Hf O O O O O Hf O O Tm Tm O Tm O O O Tm O O O C O O Tm O C O O Tm", "tags": "100001000111110101000100000111101001000111011101100111001001000100101010111212121111222121222211111122111121212122212122121122121111222222221122111111111111111111111", "positions_angstrom": [[5.206, 4.521, 9.974], [2.27, 1.735, 8.205], [4.449, 5.534, 6.007], [8.019, 7.15, 5.014], [8.524, 3.012, 6.239], [0.936, 4.232, 10.108], [5.318, 6.712, 5.266], [0.569, 9.319, 8.455], [6.514, 10.289, 7.505], [2.984, 0.786, 9.294], [10.518, 6.727, 12.333], [5.913, 8.43, 9.546], [2.397, 0.693, 12.179], [0.692, 9.306, 13.816], [6.81, 8.898, 8.322], [8.084, 2.121, 13.874], [5.598, 1.404, 5.642], [8.326, 9.054, 8.931], [6.651, 0.181, 5.907], [6.735, 7.722, 7.212], [9.37, 0.597, 7.658], [4.038, 4.475, 12.312], [8.494, 4.187, 7.352], [1.124, 5.967, 8.13], [9.398, 8.479, 6.705], [2.342, 7.92, 6.983], [1.857, 1.486, 6.617], [9.983, 3.538, 9.92], [4.466, 1.166, 9.785], [0.522, 6.689, 10.781], [6.701, 2.524, 14.698], [7.057, 4.287, 8.052], [1.889, 1.936, 13.074], [2.818, 5.676, 5.913], [5.484, 4.293, 8.397], [8.998, 6.253, 12.657], [4.62, 2.615, 6.14], [8.17, 0.663, 5.47], [8.886, 5.684, 6.935], [5.771, 8.277, 11.158], [9.826, 1.86, 12.179], [6.728, 4.163, 14.458], [1.88, 10.378, 6.385], [1.064, 5.959, 13.33], [10.3, 1.901, 10.01], [1.406, 5.74, 9.756], [4.791, 5.529, 7.602], [0.858, 5.045, 14.708], [4.766, 9.532, 11.47], [1.972, 9.331, 7.618], [1.638, 6.504, 6.664], [8.858, 4.022, 10.909], [1.913, 9.85, 12.882], [4.311, 5.434, 10.999], [9.27, 1.555, 6.335], [6.573, 7.714, 5.592], [10.071, -0.037, 14.134], [0.367, 1.914, 6.058], [4.869, 4.063, 5.407], [3.952, 1.22, 12.266], [4.868, 2.918, 7.741], [9.285, 6.987, 6.053], [3.149, 9.836, 8.61], [5.124, 6.789, 11.444], [9.59, 3.572, 8.38], [6.321, 9.27, 5.12], [5.066, 0.619, 11.194], [9.541, 9.507, 7.961], [2.045, 0.681, 10.619], [3.066, 2.214, 5.82], [2.956, 5.875, 10.206], [0.346, 6.641, 5.662], [5.374, 5.575, 15.442], [8.403, 4.723, 19.369], [1.018, 5.853, 16.08], [3.137, 0.344, 22.014], [7.415, 9.997, 14.307], [8.386, 9.435, 21.535], [1.222, 9.214, 19.412], [6.635, 7.03, 23.548], [3.645, 3.032, 13.61], [4.458, 7.69, 18.85], [6.639, 0.314, 19.901], [3.281, 3.298, 17.135], [10.136, 5.591, 22.025], [3.132, 4.217, 23.499], [8.39, 2.927, 23.121], [2.99, 5.48, 19.929], [4.888, 8.178, 23.119], [6.627, 5.498, 19.872], [1.388, 6.707, 21.733], [4.885, 1.462, 21.728], [4.887, 6.71, 21.73], [3.134, 9.468, 23.482], [9.706, 0.008, 10.993], [6.493, 1.645, 18.158], [8.734, 8.6, 16.057], [9.925, 8.324, 19.312], [7.01, 6.76, 15.128], [5.346, 2.023, 14.028], [10.135, 7.03, 23.548], [3.137, 5.59, 22.025], [3.328, 5.302, 17.491], [1.438, 5.486, 18.707], [3.014, 9.664, 16.787], [9.933, 4.259, 14.378], [6.636, 5.594, 22.022], [8.57, 0.118, 15.814], [10.14, 1.777, 23.542], [1.404, 3.469, 18.075], [8.387, 8.181, 23.12], [4.253, 3.804, 15.428], [8.392, 4.186, 21.542], [1.391, 1.461, 21.723], [1.382, 9.433, 21.535], [4.026, 6.81, 15.011], [6.639, 9.473, 23.491], [10.26, 5.326, 19.846], [4.892, 9.434, 21.536], [10.141, 4.219, 23.499], [8.453, 9.568, 19.44], [3.137, 1.774, 23.548], [8.304, 2.88, 18.728], [5.928, 5.941, 17.295], [4.882, 4.183, 21.542], [4.886, 2.926, 23.123], [8.338, 0.349, 17.839], [6.637, 4.22, 23.493], [4.94, 9.531, 19.318], [4.78, 5.807, 19.017], [7.644, 7.195, 17.087], [4.946, 3.031, 18.182], [8.385, 6.71, 21.731], [10.138, 0.342, 22.015], [6.636, 1.78, 23.544], [1.387, 8.177, 23.119], [6.636, 0.344, 22.016], [3.139, 7.027, 23.551], [10.136, 9.471, 23.49], [8.388, 1.461, 21.728], [3.113, 10.195, 19.81], [10.218, 0.32, 19.838], [1.389, 2.926, 23.121], [1.387, 4.182, 21.54], [1.209, 8.595, 15.099], [0.117, 2.202, 14.298], [8.047, 0.322, 12.488], [1.698, 7.501, 18.393], [2.502, 7.504, 16.293], [7.119, 8.555, 12.008], [5.28, 0.201, 17.769], [6.543, 1.121, 11.36], [10.266, 1.872, 18.236], [7.003, 1.851, 16.157], [1.855, 3.727, 14.722], [7.063, 8.383, 18.596], [9.979, 1.225, 11.055], [1.308, 0.156, 17.798], [2.665, 1.355, 16.494], [8.359, 4.243, 12.925], [8.71, 5.732, 17.695], [2.368, 0.199, 17.002], [9.978, 1.582, 16.185], [10.31, 8.278, 12.867], [8.091, 7.972, 13.877]]}, "notes_on_the_results": {"known_limit": "Where our DFT code holds a lanthanide's 4f shell in the core, it uses pslibrary's PAW files with an added f projector. That projector was set by agreement with VASP, so a repeat in VASP isn't wholly independent. "}, "run_times": ["melt and quench of 2 cells with the learned potential PET-MAD, 64 runs (165 atoms): 2,733 to 6,020 s each on 4 vCPUs (AMD EPYC).", "r²SCAN relaxation in our DFT code, 126 runs (165 atoms): 150 to 1,183 s each on 16 vCPUs (AMD EPYC, Intel Xeon).", "HSE06 single point in our DFT code, 4 runs (165 atoms): 540 to 1,807 s each on 16 vCPUs (AMD EPYC, Intel Xeon)."]}